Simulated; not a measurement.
{"formula": "Ba2Pt3Zn6", "space_group": "P-62m", "property": "optical response and colour of a metal", "method": {"name": "r²SCAN", "program": "dft", "known_error": "In our tests on 21 metals, its reflectance near 633 nm missed the measured one by 4 percentage points in the median, but by 19 to 28 in copper, TiN and AuAl₂, and in an earlier test by 38 in VN."}, "notes": ["The spectrum is that of independent particles, without local fields or spin–orbit coupling. The free electrons' damping isn't calculated, but taken as 0.1 eV. The transitions between bands are smeared by 0.1 eV, and their lifetimes, which would smooth peaks and dips, are left out.", "A reflectance is a flat surface's at normal incidence, and the colour is that of its mirror reflection in daylight. They and ε are means over polarisations. The film is free-standing and has that mean ε, and the sunlight is AM1.5G. The sphere is far smaller than the wavelength, and a value for a range is a mean over photon energy.", "The lowest plasmon is taken as the first energy at which ε₁ rises through zero with an ε₂ under 2, or under 5 if that zero is sharp. The strongest peak of energy loss can lie far higher. Over 8 eV ε₁ often grazes zero, so the plasmon can be many eV wide, and another zero could have counted. Its energy hasn't been tested against measurement."], "structure": {"cell": {"a": 7.89, "c": 4.278}, "sites": [["Ba", "2c", "1/3", "2/3", 0], ["Pt", "3g", 0.3661, 0, 0.5], ["Zn", "3f", 0.1854, 0, 0], ["Zn", "3g", 0.7124, 0, 0.5]], "relaxed_in": "r²SCAN", "starting_structure": "a calculated one from the Alexandria database"}, "values": {"unscreened_plasma_energy_of_free_electrons_eV": 4.55, "least_unscreened_plasma_energy_over_polarisations_eV": 4.46, "polarisation_of_plasmon_and_onset": "none, as they are those of the mean ε", "lowest_plasmon_eV": 10.84, "interband_onset_eV": null, "reflectance_percent": {"450 nm": 54, "550 nm": 56, "633 nm": 65, "650 nm": 65}, "permittivity_at_633_nm": {"ε1": -9.7, "ε2": 16}, "interband_ε2": {"0.5 eV": 63, "0.75 eV": 42, "1 eV": 27, "1.25 eV": 28, "1.5 eV": 28, "2 eV": 15, "3 eV": 11, "5 eV": 4.5}, "plasmonic_quality_−ε1/ε2_at_633_nm": 0.59, "colour_CIELAB": {"L*": 81, "a*": 3, "b*": 4, "C*": 5}, "sunlight_absorbed_by_an_opaque_piece_percent": 37, "daylight_through_a_10_nm_film_percent": 30, "width_of_hyperbolic_range_eV": 0.0, "absorption_of_a_small_sphere_in_water_um2_per_um3": {"400 to 700 nm": 21, "700 to 1350 nm": 5.1}, "mean_interband_ε2_from_800_to_2500_nm": 35}, "ground_state": {"method": "r²SCAN", "program": "dft", "energy_above_hull_meV_per_atom": 89, "magnetic_order": "none"}, "notes_on_the_results": {"notes": ["The free electrons' plasma energy is 4.55 eV (4.6 across c and 4.5 along c). The mean ε₁ first rises through zero at 6.54 eV, but with an ε₂ of 2.2 that is too damped to count as a plasmon. With such a loss a zero counts only if its width is under a fifth of its energy, and this one's width is 3.28 eV. The lowest zero that is sharp, or has little loss, is the plasmon at 10.84 eV.", "The mean ε₂ of the transitions between bands is already over 1 at 0.3 eV, the lowest energy that is looked at, so no onset is given. A clear window, in which it stays under 1 just above the plasmon, is looked for only where the plasmon lies under 5 eV.", "At 633 nm, depending on the polarisation, it reflects 67% across c and 60% along c, a contrast of 7 points.", "The absorption of a small sphere of it in water has no strong, clear peak between 0.5 and 5 eV, but rises to 115 μm² per μm³ by 5 eV. The sphere's plasmon needs ε₁ near −3.5 and a small ε₂.", "From 6.37 eV to 6.77 eV, ε₁ is negative for one polarisation and positive for another. But to count as hyperbolic it has to be larger in size than ε₂ in both, and no such range is 0.05 eV wide. Within that stretch it comes nearest at 6.48 eV, where ε is −0.33 + 2.2i across c and 0.31 + 2.1i along c."]}, "run_times": {"this_property": ["r²SCAN single point with independent-particle optics (11 atoms, 360 k-points, 166 bands, k·p interpolation between the k-points): 2.1 min on 4 vCPUs (AMD EPYC)."]}}